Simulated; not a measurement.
{"formula": "ZnInGaO4", "space_group": "R3m", "property": "point defect", "of": {"defect": "Sb on Zn's site"}, "method": {"name": "HSE06 supercell at one k-point, with the atoms relaxed from where r²SCAN left them after a search in PBEsol, and corrected for its size, with r²SCAN's changes of energy in a larger supercell of 175 atoms", "program": "VASP 6.6.1, with our DFT code for the band gap and the permittivities, and pydefect 0.10.1 for the correction", "known_error": "This sort of defect wasn't checked systematically, but donors' levels deeper than 0.1 eV were 0.3 eV from measured ones on average, and anion vacancies' 0.5 eV; those tests had no larger supercell and no relaxation in the hybrid. This method failed a later check on impurities of many sorts, though it would have passed without the cases in Ge. It missed 11 of 52 measured levels, and we allowed at most a fifth. With each missed one put at a band edge, it was off by 17% of the gap on average, and a guess of mid-gap by 24%. That leaves out 54 more, which it hadn't settled or hadn't been run for. Of the 33 in hosts other than Ge it missed 2, and was off by 9%, against that guess's 24%."}, "notes": ["Charges from +3 to +1 were calculated, in a supercell of 63 atoms whose images lie 9.9 Å apart. There, at one mean-value k-point, away from Γ, VASP relaxed twelve defect structures with PBEsol, and then, with r²SCAN, the best at each charge that the defect held. A relaxation stops, often at its first step in the second functional, once it is predicted to gain under 4 meV more in the first or 8 meV in the second, and that gain is counted. One that runs out of steps may have up to 50 meV left. The size correction (after Kumagai and Oba) uses a static permittivity of 9.4 to 13.0 by axis.", "Only the nearest neighbours are listed, so longer bonds may be left out.", "The remaining notes are on the crystal's structure and ground state.", "The gap of an oxide of Zn, Cd, In or tetravalent Sn in r²SCAN is often half the real one."], "caution": "Some of these results are doubtful; see the notes after them.", "values": {"host_band_gap_eV": 3.03, "stable_charges": null, "transition_levels": [{"charges": "+3/+1", "above_valence_band_eV": 2.31, "below_conduction_band_eV": 0.72}, {"charges": "+1/0", "above_valence_band_eV": null, "below_conduction_band_eV": null}]}, "structure": {"cell": {"a": 3.311, "c": 25.764}, "sites": [["Zn", "3a", 0, 0, 0], ["In", "3a", 0, 0, 0.2157], ["Ga", "3a", 0, 0, 0.4316], ["O", "3a", 0, 0, 0.0977], ["O", "3a", 0, 0, 0.3553], ["O", "3a", 0, 0, 0.5074], ["O", "3a", 0, 0, 0.9235]], "relaxed_in": "r²SCAN", "starting_structure": "a calculated one from the Materials Project"}, "ground_state": {"method": "r²SCAN", "program": "our DFT code", "energy_above_hull_meV_per_atom": 22, "magnetic_order": "none"}, "notes_on_the_results": {"notes": ["VASP then relaxed the perfect cell and three of the defect's structures in HSE06, on the same lattice. The perfect cell's atoms moved by up to 0.02 Å, which gained 0.02 eV, and the defect's structures were given the same moves beforehand. The valence-band top is the perfect cell's highest level, moved by r²SCAN's step from its k-point to the true top. The gap of 3.03 eV is HSE06's by our DFT code on r²SCAN's structure, plus the 0.02 eV by which relaxing widened it at the cell's k-point.", "The study in r²SCAN has these doubts. No charge more negative than +1 was calculated. The defect may rearrange again to take more carriers, so which of those are stable isn't known. The hybrid started only from its structures, so a level beside a charge of 0 isn't settled here either.", "With r²SCAN, VASP also relaxed the states that are stable or nearly so in a larger supercell, of 175 atoms whose images lie 12.8 Å apart, and corrected them likewise. That changed their energies by −0.17 eV at +3, −0.06 eV at +2 and −0.03 eV at +1. HSE06 wasn't run in that cell, and its energies at those charges are given the same changes.", "As the Fermi level rises through the gap, the defect's charge seems to go from +3 to +1, then 0. (+3/+1) lies 2.31 eV above the valence-band top and 0.72 eV below the conduction-band bottom. It takes more than one electron at once, but there the charge +2 lies 0.06 eV higher, so near that a negative U isn't shown. (+1/0) is shallow: no supercell had that charge, and a hydrogen-like model with a calculated band mass of 0.23 free-electron masses binds it by roughly 0.029 eV. No negative state was found to be stable in the gap.", "Counting from the valence-band top, the study from r²SCAN's energies, in HSE06's gap of 3.01 eV on r²SCAN's structure, has (+3/+1) at 2.21 eV; (+1/0) shallow, about 0.029 eV from the conduction-band bottom by a hydrogen-like model. Not all of that study's levels are settled.", "At a charge of +3, it has 5 O at 1.90 to 2.17 Å, where Zn had 4 O at 1.99 Å. At a charge of +1, it has 5 O at 2.09 to 2.35 Å, where Zn had 5 O at 1.98 to 2.53 Å.", "The defect's own relaxation in HSE06 gained 0.02 eV at +3, 0.02 eV at +2 and 0.02 eV at +1.", "The following capture's numbers are only for information, and aren't settled, since one of its two states isn't counted as stable. At a charge of +1 the defect can capture a hole from the valence-band top, which frees 2.25 eV. The atoms then move, by 1.8 amu^½ Å in mass-weighted distance, and give 0.94 eV to phonons, so the emission peaks at 1.30 eV. Of that relaxation, 0.31 eV is the correction for the cell's size, mostly for the ions' polarisation beyond it. The motion and its forces are only those within the cell. By the forces that set off that motion, the phonons' mean energy is 61 meV, and so the Huang–Rhys factor is 16. That makes the band 0.56 eV wide at half its height in the cold, and 0.62 eV at 300 K. The two states' parabolas cross 0.45 eV up, which is the classical barrier to capture without light. Any error in HSE06's gap passes into these energies. This capture is at the level (+2/+1), 2.25 eV above the valence-band top and 0.78 eV below the conduction-band bottom. That isn't among the levels above, since the state at a charge of +2 misses being stable by 0.06 eV where it comes nearest. In that state, with one unpaired electron and 75% of the atoms' spin on one Sb and four O, it has 5 O at 1.98 to 2.27 Å, where Zn had 4 O at 1.99 Å.", "No run was made at a charge of 0, so a deeper state there isn't ruled out. No run was made at a negative charge, since the search stops where PBEsol shows no level of the defect's own for more electrons, so such a state isn't ruled out. No search was made for a distortion that traps its electron on the host's atoms, and one so light is taken to stay free.", "HSE06 often makes so wide a gap too narrow, by a few tenths of an eV or, in the widest, by over 2 eV, so levels may lie further from one edge or both than is given, and one just inside the true gap may be missed.", "This defect has no settled list of stable charges in HSE06, so the functionals aren't compared on those, or on whether it has donor or acceptor levels. The one level that can be compared is (+3/+1): r²SCAN and HSE06 put it 73% and 76% of the way up their gaps, and differ by 3% of the gap. Levels that aren't settled in HSE06 are left out of this comparison, and the functionals may differ more on those. These results aren't independent: the hybrid starts from r²SCAN's structures and spins and tries no other charge, and r²SCAN takes HSE06's band edges. The defect wasn't calculated in DD-RSH-CAM.", "Across a series of dopants on Zn's site in this crystal, r²SCAN, HSE06 and DD-RSH-CAM mostly agree on the trend of the levels that all three give as values. Among 15 dopants, 74 pairs of those levels have the same charges and lie at least 5% of the gap apart in some functional, and all three put 62 of these pairs in the same order. That leaves out any level that one of them doesn't settle, on which they may agree less. On whether a dopant can turn positive, negative, both or neither anywhere in the gap, they agree for 13 of the 15 whose stable charges all three give."]}, "run_times": {"this_property": ["Our DFT code, r²SCAN single point (7 atoms, 121 k-points): 4 s on 4 vCPUs (AMD EPYC).", "Our DFT code, HSE06 single point with band energies (7 atoms, 121 k-points, bands at 3 k-points): 31 s on 16 vCPUs (AMD EPYC).", "Our DFT code, r²SCAN single point with band energies (7 atoms, 432 k-points, bands at 4 k-points): 5 s on 4 vCPUs (AMD EPYC).", "Our DFT code, r²SCAN DFPT Γ-point phonons, permittivity and Born charges with their ground state (7 atoms, 256 k-points, further k-points of its own for the field's response): 15 s on 16 vCPUs (AMD EPYC).", "pydefect, finite-size charge corrections, 23 runs: 2 to 4 s each on 4 vCPUs (AMD EPYC), summing to 61 s.", "Its runs, timed or not, include those on the perfect crystal, and the semilocal search for the defect's structures."]}}